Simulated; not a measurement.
{"formula": "C14H10ClP", "space_group": "P2_1", "property": "relaxed structure and formation energy", "method": {"name": "r²SCAN+rVV10", "program": "dft", "known_error": "On molecular and organic crystals with hydrogen in our tests, none with a Hubbard U, it put 14 formation energies 0.1 eV per atom below their measured enthalpies, and made volumes 5% too small, on average. Its competing phases and elements may have used any of our builds. Put on one zero, their energies agreed within 0.13 meV per atom in nine of ten, but about one magnetic run in fifty ended in another state."}, "notes": ["A learned potential took the relaxation's first steps, and DFT finished it. No distortion of lower symmetry was looked for, except any that an order of spins or orbitals brings, so the crystal may be unstable against one.", "The hull is built from a list of measured and predicted phases of these elements, in the same method. Most of those were relaxed by a learned potential and then loosely by DFT, which in a few left the potential's cell as it was.", "The formation energy leaves out zero-point energy, which matters with so much hydrogen.", "The cohesive energy is relative to free atoms, and not to free molecules.", "An organic compound can lie far above the hull and still keep, since its bonds change only over high barriers.", "The groups are judged by their atoms' distances, and leave out bonds to metals.", "A label such as C1 counts that element's sites, in the structure's order.", "The formation energy is relative to graphite, H₂ molecules, black P (measured enthalpies usually start from red P or else from white P, which lies higher) and Cl₂ molecules.", "Our list of phases has no other structure of this formula, so none was compared.", "In a crystal of molecules, the gap in r²SCAN+rVV10 was typically 35 to 45% narrower than by G₀W₀ in our tests."], "structure": {"cell": {"a": 8.275, "b": 5.994, "c": 11.56, "beta": 109.14}, "sites": [["C", "2a", 0.045, 0, 0.2788], ["C", "2a", 0.0703, 0.8402, 0.6052], ["C", "2a", 0.0957, 0.3504, 0.3903], ["C", "2a", 0.1193, 0.4885, 0.7149], ["C", "2a", 0.1424, 0.8296, 0.2306], ["C", "2a", 0.1516, 0.1824, 0.33], ["C", "2a", 0.1703, 0.8744, 0.014], ["C", "2a", 0.1768, 0.6617, 0.6581], ["C", "2a", 0.2033, 0.9369, 0.1346], ["C", "2a", 0.2462, 0.9971, 0.9424], ["C", "2a", 0.3084, 0.1203, 0.1841], ["C", "2a", 0.3265, 0.1487, 0.3176], ["C", "2a", 0.351, 0.1783, 0.9914], ["C", "2a", 0.3821, 0.2427, 0.1131], ["H", "2a", 0.0823, 0.6668, 0.2088], ["H", "2a", 0.0896, 0.7316, 0.9761], ["H", "2a", 0.116, 0.9711, 0.5589], ["H", "2a", 0.1799, 0.486, 0.4347], ["H", "2a", 0.2008, 0.3471, 0.7526], ["H", "2a", 0.2245, 0.9468, 0.8484], ["H", "2a", 0.3054, 0.6553, 0.6533], ["H", "2a", 0.4123, 0.27, 0.9363], ["H", "2a", 0.4256, 0.2615, 0.3713], ["H", "2a", 0.4637, 0.3843, 0.1506], ["P", "2a", 0.3341, 0.8525, 0.3759], ["Cl", "2a", 0.4628, 0.2047, 0.6682]], "relaxed_in": "r²SCAN+rVV10", "before_relaxation": {"source": "a measured one from the Crystallography Open Database", "space_group": "P2_1", "cell": {"a": 8.311, "b": 6.104, "c": 11.631, "beta": 108.66}, "sites": [["C", "2a", 0.0462, 0, 0.2804], ["C", "2a", 0.0677, 0.8377, 0.6058], ["C", "2a", 0.0979, 0.3451, 0.3899], ["C", "2a", 0.1181, 0.4913, 0.7136], ["C", "2a", 0.1425, 0.8299, 0.233], ["C", "2a", 0.1529, 0.1774, 0.3309], ["C", "2a", 0.1684, 0.8754, 0.0163], ["C", "2a", 0.1747, 0.6641, 0.658], ["C", "2a", 0.2035, 0.9351, 0.1367], ["C", "2a", 0.2432, 0.9958, 0.9451], ["C", "2a", 0.3089, 0.114, 0.1853], ["C", "2a", 0.3276, 0.1407, 0.3184], ["C", "2a", 0.3482, 0.173, 0.9929], ["C", "2a", 0.3811, 0.2354, 0.1141], ["H", "2a", 0.0884, 0.6822, 0.2135], ["H", "2a", 0.0953, 0.7556, 0.9831], ["H", "2a", 0.1079, 0.9522, 0.5668], ["H", "2a", 0.1716, 0.4624, 0.4265], ["H", "2a", 0.1901, 0.3705, 0.7466], ["H", "2a", 0.2221, 0.9561, 0.8626], ["H", "2a", 0.2879, 0.6632, 0.6558], ["H", "2a", 0.3982, 0.2527, 0.9429], ["H", "2a", 0.4205, 0.2401, 0.3665], ["H", "2a", 0.4513, 0.358, 0.1466], ["P", "2a", 0.3332, 0.8504, 0.3751], ["Cl", "2a", 0.4695, 0.204, 0.6722]]}}, "values": {"formation_energy_eV_per_atom": -0.006, "energy_above_hull_meV_per_atom": 185, "cohesive_energy_eV_per_atom": 5.24, "band_gap_eV": 3.53, "gap_is_direct": true, "least_direct_gap_eV": 3.53, "density_g_per_cm3": 1.5, "volume_Å3_per_atom": 10.42, "magnetic_order": "none", "covalent_groups_of_non_metals_per_formula_unit": {"C14H10ClP": 1}, "dimensions_of_bonding": 0, "is_polar": true, "nearest_neighbours_Å": {"C–H": 1.08, "C–C": 1.38, "C–P": 1.89, "P–Cl": 2.1}, "neighbours": {"C1, C6, C9 and C11": "3 C at 1.38 to 1.52 Å", "C2, C3, C4, C7, C8, C10, C13 and C14": "1 H at 1.08 to 1.09 Å and 2 C at 1.38 to 1.40 Å (C–C–C 118 to 121°)", "C5 and C12": "1 H at 1.09 Å, 2 C at 1.50 to 1.52 Å (C–C–C 109 to 110°) and 1 P at 1.89 to 1.90 Å", "H1, H2, H3, H4, H5, H6, H7, H8, H9 and H10": "1 C at 1.08 to 1.09 Å", "P": "2 C at 1.89 and 1.90 Å (80° apart) and 1 Cl at 2.10 Å", "Cl": "1 P at 2.10 Å"}, "lowest_mixture_of_other_formulas": [{"formula": "C4H12PCl", "space_group": "P6_3mc", "share_of_atoms": 0.577, "formation_energy_eV_per_atom": -0.318, "structure_is_by_analogy": true}, {"formula": "C", "share_of_atoms": 0.41}, {"formula": "PCl3", "space_group": "P2_12_12_1", "share_of_atoms": 0.009, "formation_energy_eV_per_atom": -0.875, "structure_is_by_analogy": true}, {"formula": "P", "share_of_atoms": 0.004}], "energy_above_that_mixture_meV_per_atom": 185}, "measured": ["Measured at 100 K: a = 8.311 Å, b = 6.104 Å, c = 11.631 Å and β = 108.66° (Velian et al., Journal of the American Chemical Society, 2014; COD 4122640). The relaxed volume is 3.1% smaller. In the measured cell, the relaxed fractional coordinates put every atom but H within 0.07 Å of its measured place, and every H within 0.19 Å. A measured place of H is often rough, above all where it was found with X-rays, which hardly see H and put it too near the atom that it is bonded to."], "notes_on_the_results": {"notes": ["The strongest bonds, judged by their lengths, form separate C₁₄H₁₀PCl groups, and the shortest contact between those is H–H at 2.31 Å. Between atoms other than H it is C–C at 3.49 Å.", "No moments survive from a start with parallel spins.", "The band gap is direct, at Γ. The valence bands are as high at the zone-boundary point k = (0, 0, 0.5), to within 0.01 eV. Here k is in the reciprocal axes of the conventional cell."]}, "run_times": {"relaxation_and_ground_state": ["The learned potential PET-MAD, first guess at the structure, which DFT may not use (52 atoms): 20 s on 4 vCPUs (Intel Xeon).", "r²SCAN+rVV10 single point (52 atoms, 18 k-points, spin-polarised): 9 s on 16 vCPUs (AMD EPYC).", "r²SCAN+rVV10 relaxation, 2 runs (52 atoms): 18 s (18 k-points, 12 steps) and 28 s (80 k-points, 2 steps) on 16 vCPUs.", "r²SCAN+rVV10 single point with band energies, 2 runs (52 atoms, 24 k-points): 26 s (bands at 21 k-points) and 62 s (bands at 53 k-points) on 16 vCPUs (Intel Xeon).", "Together these used 39 vCPU-minutes."]}}